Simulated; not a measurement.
{"material": "amorphous Si₅₀Sr₃₀Ti₂₀ oxide", "family": "silicate glasses and oxynitrides", "design": {"base": "Si", "second": "Sr", "second_percent": 30, "third": "Ti", "third_percent": 20, "fourth": null, "fourth_percent": 0, "nitrogen": 0}, "nominal_atomic_percent": {"O": 62.96, "Si": 18.52, "Sr": 11.11, "Ti": 7.41}, "method": "One cell of this glass, which learned potentials quenched from the melt and DFT then relaxed. One cell's values scatter about the glass's. Springs kept the hot anions from pairing. So fast a quench leaves more disorder than a real glass has, and the composition may really crystallise or unmix. VASP then calculated the cells in r²SCAN+rVV10 at one k-point, without spin. A cell counts as relaxed if no force is over 0.15 eV/Å. A learned potential proposes how the ions follow a strain or a field, and directions in which it slides are pinned. That can leave one cell's modulus a fifth too high. The moduli are Voigt's averages, an upper bound. Neighbours are counted within 1.32 times the cation's usual distance to its three nearest anions, and their means are over the cations. The mean bond length averages each kind of bond's median. The formation energy is from the elements' crystals and molecules, whose runs had their own cutoff and k-meshes, with no correction. The electrons' responses are plain r²SCAN's. The spectrum is of independent electrons on a finer mesh, with the empty bands raised by HSE06's shift. Tauc's line is fitted where α is 30,000 to 200,000 per cm, and no gap is given where it ends well below the cells' lowest transitions. The index is at 633 nm, from ε∞ in a finite field, with that spectrum's dispersion.", "check_against_measurements": {"summary": "Against measurements on dense films and bulk glasses of oxides and oxynitrides, this method's mean error, and its root-mean-square error in a change, were: density 1% low and 5% (45 cases); Young's modulus 18% low and 21% (29 cases); index 1% high and 3% (34 cases); dielectric constant κ 3% low and 37% (76 cases); Tauc gap 13% low and 23% (31 cases, and 1 with no value). Over amorphous materials of all sorts, they were 1% high and 2% for 50 bond lengths, and 1% high and 13% for 53 coordination numbers. No formation energy or thermal conductivity was compared.", "properties": {"density": {"bar": "met", "least_change_taken_as_resolved": "12%"}, "Young's modulus": {"bar": "missed, with an error in a change of 21% (23% among films), against a bar of 11% and 64% for predicting no change", "least_change_taken_as_resolved": "26%"}, "refractive index": {"bar": "missed, with an error in a change of 4.1% among films, against a bar of 3.5% and 19% for predicting no change", "least_change_taken_as_resolved": "7%"}, "dielectric constant κ": {"bar": "missed, with an error in a change of 37% (45% among films), against a bar of 15% and 90% for predicting no change", "least_change_taken_as_resolved": "45%"}, "Tauc gap": {"bar": "missed, with an error in a change of 23%, against a bar of 9% and 39% for predicting no change", "least_change_taken_as_resolved": "26%"}, "mean bond length": {"bar": "missed, with an error in a change of 2.7% among films, against a bar of 2% and 22% for predicting no change", "least_change_taken_as_resolved": "4%"}, "mean coordination number": {"bar": "missed, with an error in a change of 13% (15% among films), against a bar of 10% and 69% for predicting no change", "least_change_taken_as_resolved": "17%"}}}, "atoms_in_the_cell": {"O": 65, "Si": 19, "Sr": 11, "Ti": 8}, "density_g_per_cm3": 3.258, "youngs_modulus_gpa": 51.668, "mean_coordination": 4.921, "mean_bond_length_angstrom": 2.038, "formation_energy_ev_per_atom": -3.166, "bulk_modulus_gpa": 41.86, "shear_modulus_gpa": 19.96, "failures": [], "structure_from_the_learned_potential": {"cubic_cell_side_angstrom": 11.48, "positions_angstrom": {"O": [[10.875, 0.255, 10.283], [1.109, 4.834, 1.548], [2.166, 10.037, 1.502], [1.995, 2.959, 7.484], [1.354, 5.947, 10.643], [8.028, 6.483, 8.346], [6.973, 0.689, 2.644], [0.361, 6.752, 5.482], [9.344, 2.366, 5.865], [0.112, 9.768, 8.438], [2.533, 0.846, 0.213], [6.635, 9.403, 11.04], [8.24, 10.708, 6.274], [4.465, 8.131, 3.99], [3.507, 4.434, 9.021], [5.863, 11.379, 6.629], [5.783, 6.361, 9.551], [8.017, 2.88, 2.515], [5.698, 6.082, 3.123], [1.088, 8.806, 3.368], [4.629, 1.467, 8.234], [8.859, 4.972, 6.276], [5.72, 6.148, 5.87], [11.291, 4.165, 6.124], [0.756, 0.906, 3.766], [9.945, 4.036, 3.964], [7.882, 5.701, 11.162], [6.192, 4.146, 7.583], [6.329, 10.336, 4.301], [10.151, 0.39, 7.536], [5.92, 3.567, 5.004], [4.094, 10.186, 11.164], [3.024, 3.423, 2.66], [3.779, 5.458, 1.164], [0.509, 3.441, 10.873], [8.948, 9.382, 8.903], [11.116, 10.642, 2.122], [10.169, 8.535, 6.4], [2.382, 8.065, 8.528], [1.596, 10.167, 10.412], [7.587, 7.689, 3.76], [1.712, 5.56, 7.313], [8.801, 5.303, 2.104], [3.923, 10.302, 7.933], [8.841, 7.653, 1.231], [10.866, 10.486, 4.835], [1.798, 9.234, 6.029], [2.773, 6.106, 3.283], [6.376, 3.394, 10.08], [8.879, 4.208, 8.88], [10.465, 5.722, 0.055], [1.546, 0.304, 8.43], [4.701, 7.946, 0.87], [8.132, 9.791, 2.394], [3.835, 4.589, 6.362], [10.071, 8.19, 3.546], [6.393, 8.711, 6.212], [10.656, 6.038, 7.863], [8.694, 0.909, 0.682], [9.547, 0.828, 3.287], [10.317, 3.129, 1.462], [5.485, 10.168, 1.897], [7.646, 1.597, 8.246], [0.017, 8.568, 0.668], [3.325, 0.461, 5.949]], "Si": [[9.79, 3.88, 5.533], [8.688, 8.261, 2.755], [8.429, 1.31, 2.187], [5.471, 4.538, 6.143], [2.621, 10.748, 0.081], [6.752, 10.588, 2.778], [10.934, 11.463, 3.537], [5.314, 9.407, 0.435], [9.026, 6.095, 0.725], [0.484, 4.933, 0.008], [9.358, 3.841, 2.485], [2.79, 4.314, 7.607], [2.611, 4.887, 2.192], [0.548, 11.044, 9.458], [0.234, 5.66, 6.664], [9.115, 5.416, 7.844], [4.327, 0.211, 7.168], [6.713, 10.248, 5.865], [0.67, 9.355, 1.869]], "Sr": [[6.646, 8.464, 8.745], [2.517, 2.292, 9.733], [9.713, 2.463, 10.527], [0.09, 7.698, 9.877], [9.19, 10.149, 11.447], [5.537, 3.539, 2.761], [1.096, 2.179, 1.707], [2.85, 6.95, 5.578], [2.969, 10.378, 4.059], [3.568, 6.503, 10.33], [0.964, 1.35, 6.235]], "Ti": [[4.335, 6.886, 2.386], [6.053, 7.44, 4.664], [6.115, 2.583, 8.544], [2.171, 9.603, 7.784], [9.852, 9.888, 7.511], [8.667, 1.022, 6.878], [7.069, 5.217, 9.583], [11.27, 8.577, 4.881]]}}, "structure_relaxed_by_dft": {"cubic_cell_side_angstrom": 11.418, "positions_angstrom": {"O": [[10.804, 0.287, 10.174], [1.076, 4.817, 1.542], [2.151, 9.888, 1.494], [1.993, 2.939, 7.507], [1.343, 5.929, 10.57], [7.972, 6.525, 8.319], [6.927, 0.75, 2.641], [0.375, 6.679, 5.458], [9.116, 2.445, 5.806], [0.109, 9.737, 8.322], [2.541, 0.766, 0.232], [6.617, 9.384, 10.973], [8.229, 10.673, 6.135], [4.466, 8.044, 3.98], [3.513, 4.416, 9.046], [5.9, 11.368, 6.614], [5.711, 6.375, 9.437], [8.0, 2.912, 2.565], [5.672, 5.949, 3.182], [1.073, 8.699, 3.368], [4.629, 1.453, 8.245], [8.806, 5.072, 6.206], [5.732, 6.096, 5.906], [11.194, 4.107, 6.169], [0.796, 0.819, 3.753], [9.963, 4.075, 3.948], [7.781, 5.674, 11.097], [6.194, 4.11, 7.611], [6.224, 10.333, 4.254], [10.132, 0.449, 7.371], [5.902, 3.478, 5.054], [4.023, 9.98, 11.051], [2.968, 3.334, 2.629], [3.743, 5.398, 1.178], [0.515, 3.406, 10.799], [8.857, 9.454, 8.757], [11.044, 10.533, 2.11], [10.074, 8.419, 6.35], [2.395, 8.019, 8.456], [1.517, 10.067, 10.361], [7.502, 7.669, 3.66], [1.71, 5.527, 7.323], [8.777, 5.338, 2.095], [3.97, 10.23, 7.871], [8.755, 7.659, 1.143], [10.779, 10.365, 4.824], [1.837, 9.196, 5.978], [2.774, 6.008, 3.321], [6.364, 3.371, 10.094], [8.796, 4.225, 8.794], [10.376, 5.672, 11.415], [1.612, 0.274, 8.393], [4.787, 7.856, 0.931], [8.069, 9.79, 2.356], [3.835, 4.567, 6.387], [9.989, 8.114, 3.475], [6.374, 8.686, 6.151], [10.603, 6.04, 7.852], [8.636, 0.944, 0.68], [9.523, 0.831, 3.287], [10.252, 3.136, 1.445], [5.415, 10.191, 1.841], [7.673, 1.542, 8.299], [11.41, 8.437, 0.668], [3.357, 0.492, 5.913]], "Si": [[9.701, 3.916, 5.505], [8.615, 8.244, 2.673], [8.405, 1.347, 2.195], [5.467, 4.49, 6.168], [2.585, 10.604, 0.074], [6.684, 10.586, 2.739], [10.879, 11.352, 3.532], [5.294, 9.33, 0.43], [8.952, 6.085, 0.681], [0.471, 4.905, 11.408], [9.331, 3.879, 2.484], [2.79, 4.295, 7.633], [2.572, 4.821, 2.202], [0.539, 10.984, 9.372], [0.239, 5.61, 6.666], [9.047, 5.461, 7.794], [4.348, 0.23, 7.141], [6.687, 10.223, 5.795], [0.647, 9.231, 1.862]], "Sr": [[6.559, 8.496, 8.67], [2.556, 2.267, 9.735], [9.63, 2.487, 10.433], [0.082, 7.662, 9.779], [9.079, 10.141, 11.308], [5.508, 3.413, 2.814], [1.039, 2.113, 1.671], [2.869, 6.91, 5.603], [2.955, 10.338, 4.022], [3.557, 6.505, 10.318], [1.002, 1.36, 6.207]], "Ti": [[4.342, 6.784, 2.418], [6.047, 7.361, 4.662], [6.137, 2.539, 8.577], [2.197, 9.569, 7.719], [9.807, 9.857, 7.359], [8.594, 1.048, 6.821], [6.986, 5.217, 9.497], [11.174, 8.454, 4.821]]}}, "run_times": ["melt and quench on the learned potential PET-MAD-S 1.6 (with VASP's single points, to correct its pressure), 6 runs (97 to 103 atoms): 8,134 to 9,674 s each on 4 vCPUs (AMD EPYC).", "r²SCAN+rVV10 relaxation in VASP, 6 runs (97 to 103 atoms): 535 to 1,975 s each on 16 vCPUs (AMD EPYC, Intel Xeon).", "r²SCAN response to a field in VASP, 4 runs (97 to 103 atoms): 1,597 to 2,746 s each on 16 vCPUs (AMD EPYC, Intel Xeon).", "r²SCAN+rVV10 force constants in VASP, 4 runs (97 to 103 atoms): 489 to 1,043 s each on 16 vCPUs (AMD EPYC, Intel Xeon).", "r²SCAN+rVV10 elastic constants in VASP, 6 runs (97 to 103 atoms): 925 to 1,516 s each on 16 vCPUs (AMD EPYC, Intel Xeon).", "HSE06 levels in VASP, 4 runs (97 to 103 atoms): 224 to 294 s each on 16 vCPUs (AMD EPYC, Intel Xeon).", "r²SCAN optical spectrum in VASP, 4 runs (97 to 103 atoms): 588 to 832 s each on 16 vCPUs (AMD EPYC)."]}